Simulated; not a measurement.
{"formula": "AgNbSe2", "space_group": "P6_3/mmc", "property": "band gap", "method": {"name": "HSE06, without phonons or spin–orbit coupling", "program": "dft", "known_error": "In our tests HSE06 closed several narrow gaps, of up to 0.3 eV, and an optical one of 0.75 eV. A zero can also be false where the real crystal has a lower symmetry."}, "notes": ["The calculation keeps the crystal's symmetry, so it could miss a gap that needs orbitals or charges to order, or atoms to pair.", "The remaining notes are on the crystal's structure and ground state.", "r²SCAN puts Cu's and Ag's filled d levels too high, so such a compound's gap is typically 0.6 to 1.1 eV too narrow, and can close."], "values": {"band_gap_eV": 0.0}, "structure": {"cell": {"a": 3.484, "c": 16.585}, "sites": [["Ag", "2a", 0, 0, 0], ["Nb", "2c", "1/3", "2/3", 0.25], ["Se", "4e", 0, 0, 0.1512]], "relaxed_in": "r²SCAN", "starting_structure": "a calculated one from the Alexandria database"}, "ground_state": {"method": "r²SCAN", "program": "dft", "energy_above_hull_meV_per_atom": 57, "band_gap_eV": 0.0, "magnetic_order": "none"}, "notes_on_the_results": {"notes": ["The valence and conduction bands overlap, by at least 0.05 eV."]}, "run_times": {"this_property": ["HSE06 single point with band energies (8 atoms, 128 k-points, bands at 4 k-points): 34 s on 16 vCPUs (AMD EPYC).", "HSE06 single point (8 atoms, 128 k-points): 16 s on 16 vCPUs (AMD EPYC).", "Together these used 13 vCPU-minutes."]}}